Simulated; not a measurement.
{"formula": "NiP2Se6", "space_group": "C2", "property": "one free layer's structure and bands, and the energy to peel it off the crystal", "method": {"name": "r²SCAN+rVV10, with HSE06 for the gap that is marked so", "program": "dft", "known_error": "In our tests its exfoliation energies lay within the wide scatter of measurements for three crystals and 35% under the one measurement for a fourth, the gaps of 11 monolayers were on average a fifth narrower than tunnelling spectra give on a substrate (which itself narrows them), and the ionisation energies of three dichalcogenides were within 0.15 eV of the usual values on a substrate, so that with the narrow gaps their affinities came out 0.4 to 0.6 eV too large, while wide-gap BN's ionisation energy was 1.5 eV too small. Those tests were all without HSE06."}, "notes": ["The layer's values leave out spin–orbit coupling.", "The shortest contact between the crystal's layers is Se–Se.", "The layer was relaxed with about 14 Å of vacuum between its images, keeping its symmetry, and wasn't tested for distortions or unstable vibrations. Its cell is converged to about 0.3% by its stress, with any steps made between relaxations in fixed cells.", "The space group and the ground state are the bulk crystal's, as are the sizes of the errors in the later notes, though their warnings about the method hold for the layer too."], "caution": "Some of these results are doubtful; see the notes after them.", "values": {"exfoliation_energy_meV_per_Å2": 17.8, "exfoliation_energy_meV_per_atom": 63, "layer_band_gap_eV": 0.54, "layer_gap_is_direct": false, "layer_least_direct_gap_eV": 0.75, "layer_valence_top_at": "Γ", "layer_conduction_bottom_at": "a point 0.6 of the way from Γ to K", "layer_band_gap_hse06_eV": 0.99, "layer_ionisation_energy_eV": 5.84, "layer_electron_affinity_eV": 5.3, "layer_magnetic_order": "none", "layer_thickness_between_outermost_nuclei_Å": 3.2, "layer_strain_when_freed_percent": 0.0, "layer_spacing_in_the_crystal_Å": 6.57, "shortest_contact_between_layers_Å": 3.84}, "structure": {"free_layer": {"layer_group_in_its_standard_setting": "p312", "cell": {"a": 6.085, "b": 6.085, "gamma": 120.0}, "columns": ["element", "x", "y", "height_Å"], "atoms": [["Ni", 0.6667, 0.3333, 0.0], ["P", 0.3333, 0.6667, -1.082], ["P", 0.3333, 0.6667, 1.082], ["Se", 0.3656, 0.0328, -1.598], ["Se", 0.6672, 0.6344, -1.598], ["Se", 0.9672, 0.3328, -1.598], ["Se", 0.3656, 0.3328, 1.598], ["Se", 0.6672, 0.0328, 1.598], ["Se", 0.9672, 0.6344, 1.598]], "relaxed_in": "r²SCAN+rVV10"}, "bulk_crystal": {"cell": {"a": 6.084, "b": 10.543, "c": 6.838, "beta": 106.07}, "sites": [["Ni", "2a", 0, 0, 0], ["P", "4c", 0.0515, 0.667, 0.1648], ["Se", "4c", 0.2271, 0.8501, 0.245], ["Se", "4c", 0.224, 0.1511, 0.2422], ["Se", "4c", 0.2265, -0.001, 0.7591]], "relaxed_in": "r²SCAN+rVV10", "starting_structure": "a calculated one from the Alexandria database"}}, "ground_state": {"method": "r²SCAN+rVV10", "program": "dft", "energy_above_hull_meV_per_atom": 45, "magnetic_order": "none"}, "notes_on_the_results": {"notes": ["Where the edges lie is less sure than the gap, since other valleys may come close.", "In HSE06, by the DFT code, at the same positions and without spin–orbit coupling, the layer's gap is 0.99 eV, indirect by 0.31 eV. The crystal's gap in HSE06 is 0.70 eV.", "The remaining notes are on the crystal's structure and ground state.", "In r²SCAN+rVV10, a gap as narrow as this crystal's is often half the real one, or less."]}, "run_times": {"this_property": ["r²SCAN+rVV10 single point, 7 runs (9 atoms): from 14 s (25 k-points, cell with vacuum) to 28 s (150 k-points) on 4 vCPUs (AMD EPYC), summing to 2.5 min.", "r²SCAN+rVV10 single point, 2 runs (9 atoms, 150 k-points): 13 to 14 s each on 16 vCPUs (AMD EPYC).", "r²SCAN+rVV10 relaxation in a fixed cell, 2 runs (9 atoms, 25 k-points, cell with vacuum): 15 s (4 steps) and 15 s (5 steps) on 4 vCPUs (AMD EPYC).", "r²SCAN+rVV10 single point with band energies, 2 runs (9 atoms, 25 k-points, cell with vacuum): 13 s (bands at 47 k-points) and 24 s (bands at 45 k-points) on 16 vCPUs (AMD EPYC).", "HSE06 single point with band energies (9 atoms, 48 k-points, bands at 6 k-points): 51 s on 32 vCPUs (AMD EPYC).", "HSE06 single point with band energies, 3 runs (9 atoms, 80 k-points): from 55 s (bands at 5 k-points) to 82 s (bands at 17 k-points) on 16 vCPUs (AMD EPYC), summing to 3.4 min.", "HSE06 single point (9 atoms, 48 k-points): 2.2 min on 32 vCPUs (AMD EPYC).", "HSE06 single point (9 atoms, 80 k-points): 99 s on 16 vCPUs (AMD EPYC).", "Together these used 3.5 vCPU-hours."]}}